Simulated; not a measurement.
{"material": "amorphous Fe₅₉Co₂₁P₂₀", "nominal_atomic_percent": {"Co": 21.0, "Fe": 59.0, "P": 20.0}, "how_its_cells_were_made": "The learned potential PET-OMat-S 1.0 cooled 4 melts of about 100 atoms (starting temperature 1600 K) at 18 K/ps, with its pressure corrected to DFT's, to 45% of their starting temperature, and then to 300 K in a few ps. VASP, in r²SCAN at one k-point, with collinear spin from a ferromagnetic start, then relaxed each glass's atoms and volume at 0 K. So fast a quench leaves more disorder than a real glass has, and the composition may really crystallise or unmix.", "cell": "Number 2 of 4. One cell's values scatter about the glass's.", "atoms_in_the_cell": {"Co": 22, "Fe": 60, "P": 20}, "structure": {"method": "A learned potential's quench, relaxed in r²SCAN by VASP.", "cubic_cell_side_angstrom": 10.598, "positions_angstrom": {"Co": [[0.65, 3.17, 4.76], [1.63, 7.64, 1.24], [8.68, 9.17, 3.78], [9.59, 3.78, 6.41], [2.93, 5.57, 0.9], [5.01, 8.32, 6.61], [2.95, 8.9, 5.32], [8.54, 6.09, 1.94], [7.55, 2.54, 3.14], [4.04, 7.74, 1.92], [3.57, 0.18, 9.52], [9.81, 4.84, 10.54], [2.8, 3.94, 9.42], [5.72, 1.18, 2.35], [7.66, 9.91, 9.34], [9.44, 0.32, 7.9], [7.13, 7.51, 8.04], [8.75, 1.41, 10.05], [4.05, 0.34, 4.19], [8.1, 1.55, 5.85], [6.81, 3.47, 7.05], [4.36, 4.64, 4.65]], "Fe": [[1.39, 3.55, 0.7], [0.18, 1.33, 0.91], [4.65, 7.07, 4.42], [9.5, 7.85, 5.93], [9.34, 4.43, 3.66], [0.97, 7.0, 7.46], [9.9, 9.8, 10.35], [0.44, 9.76, 4.39], [10.56, 7.47, 3.09], [2.34, 9.12, 3.0], [10.11, 7.27, 0.33], [3.82, 2.02, 0.83], [6.94, 7.82, 5.28], [2.96, 6.49, 6.09], [5.41, 9.75, 8.45], [6.0, 8.22, 0.07], [9.73, 8.58, 8.22], [8.16, 5.71, 5.92], [7.66, 9.56, 6.82], [5.61, 5.91, 6.45], [5.75, 0.16, 6.15], [1.17, 5.76, 9.81], [5.41, 5.1, 8.95], [9.16, 3.06, 1.29], [5.65, 2.52, 4.74], [2.5, 3.91, 2.94], [2.97, 2.42, 5.39], [3.48, 8.21, 10.29], [1.32, 4.43, 7.33], [5.85, 0.42, 10.49], [10.51, 9.75, 2.11], [0.52, 5.4, 1.94], [7.02, 0.17, 4.08], [0.52, 1.58, 6.54], [6.61, 2.53, 0.52], [4.91, 2.44, 9.13], [0.12, 5.67, 5.34], [9.64, 5.81, 8.12], [9.69, 1.26, 3.61], [1.11, 0.15, 8.76], [8.27, 0.56, 1.62], [2.3, 6.41, 3.53], [7.95, 3.65, 9.5], [3.18, 6.09, 8.49], [5.23, 3.76, 2.28], [2.97, 8.56, 7.92], [3.97, 4.17, 7.05], [0.89, 9.52, 6.78], [0.14, 3.06, 9.07], [7.67, 5.93, 10.21], [6.64, 5.32, 3.85], [5.77, 5.98, 1.04], [2.56, 2.17, 7.83], [8.35, 8.57, 1.47], [3.41, 0.11, 6.99], [6.44, 7.72, 2.82], [1.78, 1.12, 2.92], [4.08, 10.15, 1.54], [6.85, 1.19, 8.17], [1.88, 10.12, 0.58]], "P": [[7.36, 4.35, 1.61], [1.18, 8.33, 9.48], [5.15, 9.19, 4.52], [7.74, 3.59, 5.06], [3.92, 2.18, 3.13], [2.08, 0.36, 5.12], [6.42, 9.75, 1.81], [8.29, 7.97, 9.86], [2.05, 1.76, 10.06], [1.15, 7.74, 5.12], [4.99, 7.43, 8.69], [7.42, 5.31, 7.99], [9.39, 10.39, 5.64], [8.53, 6.86, 3.95], [4.56, 4.1, 0.15], [0.37, 3.01, 2.64], [4.28, 5.69, 2.71], [8.82, 2.37, 7.87], [4.91, 2.09, 6.89], [2.23, 4.57, 5.17]]}}, "density": {"method": "The volume that VASP's r²SCAN gave after the learned potential's quench.", "known_error": "Against 31 measured amorphous metals it was 3% high on average, and its root-mean-square error in a change was 9%.", "g_per_cm3": 7.35}}